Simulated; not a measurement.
{"material": "amorphous Si₀.₉Nd₀.₁O₁.₉₅ on GaN", "family": "amorphous insulators on GaN and silicon carbide", "design": {"channel": "GaN", "host": "Si", "guest": "Nd", "share": 0.1, "nitrogen": 0}, "what": "one cell of amorphous Si₀.₉Nd₀.₁O₁.₉₅", "formula": "Nd4O76Si35", "method": "Quenched from the melt with the learned potential PET-MAD, which also gave the vibrations, and relaxed with its cell in r²SCAN (our DFT code). The gap with vibrations is from one snapshot, so its difference from the gap at rest is noisy. A gap is at Γ. It passes over one filled level for every 20 anions, and up to as many empty ones that are spread over fewer than ten atoms. The optical permittivity is from r²SCAN in VASP.", "check_against_measurements": {"summary": "Barriers for holes were compared with 18 photoemission values from three groups, mostly of simple oxides on GaN. A change of insulator within one group's values was 0.63 eV off, against 1.03 eV for predicting no change, but among the metal oxides alone it was hardly better than predicting no change. Barriers for electrons failed the same check (1.6 eV off, no better than no change), and oxynitrides, the interface's own dipole and the other properties are unchecked.", "properties": {"barrier for holes": {"bar": "missed, with an error in a change of 0.63 eV, where 0.5 was allowed and predicting no change gives 1.03", "least_change_taken_as_resolved": "0.65 eV"}}, "failed": {"barrier for electrons": "an error in a change of 1.63 eV, against a bar of 0.50 and 1.60 for predicting no change"}}, "known_limit": "Against 12 measured cases on GaN and SiC, ten of this method's conduction edges were within about 0.8 eV, as often high as low. MgO's was about 3 eV too low, and that of an oxide of Al and Ti 1.5 eV too high. So a change in the barrier for electrons between insulators was no better than predicting none. Where our DFT code holds a lanthanide's 4f shell in the core, it uses pslibrary's PAW files with an added f projector. That projector was set by agreement with VASP, so a repeat in VASP isn't wholly independent.", "caveats": ["The learned potential treated Nd as La. DFT has Nd with its 4f shell in the core, so the edges leave out any 4f levels.", "By our own rule, a cell is partly crystallised if its cations' strongest Bragg peak is over half a perfect crystal's. Glassy ones have 0.15 to 0.4 of it, and some lie between.", "The hybrid's gaps of these glasses can miss those of real films by about 2 eV either way. Silica's is 9.9 eV against a measured 8.9 (Afanas'ev and Stesmans, 2000), and MgO's barriers on GaN are 2.3 eV for holes and 0.1 for electrons, against a measured 1.2 and 2.8 (Supardan and colleagues, 2019)."], "quench_ps": 13.8, "partly_crystallised": false, "density_g_cm3": 2.747, "optical_permittivity_zz": 2.328, "gap_ev": {"r2scan": 5.417, "hse06": 6.507, "dielectric_dependent_pbe0": 9.055, "dielectric_dependent_pbe0_with_vibrations": 8.636}, "cations": {"Nd": {"anions_around": 6.0, "median_bond_angstrom": 2.494}, "Si": {"anions_around": 4.0, "median_bond_angstrom": 1.624}}, "largest_force_left_ev_angstrom": 0.042, "structure_from_learned_potential": {"lattice_angstrom": [[11.977, 0.0, 0.0], [0.0, 11.977, 0.0], [0.0, 0.0, 11.977]], "sites_fractional": [["O", 0.1879, 0.927, 0.6738], ["Nd", 0.1437, 0.1354, 0.1032], ["O", 0.3419, 0.3194, 0.8936], ["O", 0.8483, 0.4388, 0.7381], ["Si", 0.8585, 0.33, 0.6612], ["O", 0.0591, 0.0063, 0.0067], ["Si", 0.8081, 0.9974, 0.1586], ["O", 0.8667, 0.8478, 0.6947], ["Si", 0.1511, 0.5815, 0.7116], ["O", 0.6323, 0.4938, 0.6543], ["O", 0.225, 0.6239, 0.6082], ["Si", 0.6639, 0.2783, 0.278], ["O", 0.7943, 0.0403, 0.6564], ["Si", 0.5077, 0.7536, 0.0648], ["O", 0.8969, 0.9978, 0.8531], ["O", 0.6214, 0.7309, 0.1343], ["Si", 0.2815, 0.7108, 0.5202], ["Si", 0.4367, 0.3908, 0.5143], ["O", 0.4821, 0.2704, 0.4789], ["Si", 0.3244, 0.5801, 0.1468], ["O", 0.3458, 0.8266, 0.8032], ["O", 0.4359, 0.3963, 0.6495], ["O", 0.4062, 0.6831, 0.1204], ["O", 0.1671, 0.2746, 0.7728], ["O", 0.2434, 0.5675, 0.0395], ["Si", 0.8404, 0.8244, 0.3491], ["O", 0.2944, 0.123, 0.9879], ["O", 0.1266, 0.3285, 0.556], ["Si", 0.052, 0.7158, 0.4183], ["O", 0.6871, 0.0452, 0.1171], ["O", 0.81, 0.6146, 0.617], ["Si", 0.1212, 0.5085, 0.0338], ["O", 0.5514, 0.6457, 0.3186], ["O", 0.9723, 0.7899, 0.3342], ["O", 0.8978, 0.0944, 0.191], ["O", 0.243, 0.2117, 0.4036], ["O", 0.2441, 0.588, 0.2567], ["Si", 0.6248, 0.7482, 0.2695], ["Si", 0.2858, 0.0845, 0.3829], ["O", 0.0288, 0.5358, 0.6672], ["O", 0.6889, 0.9586, 0.8243], ["Si", 0.8068, 0.9529, 0.759], ["Si", 0.1292, 0.5174, 0.2821], ["O", 0.2207, 0.4844, 0.7781], ["Nd", 0.702, 0.1383, 0.9415], ["Si", 0.3195, 0.8919, 0.6889], ["O", 0.7517, 0.7282, 0.3158], ["O", 0.1205, 0.6823, 0.7971], ["O", 0.8185, 0.1635, 0.478], ["O", 0.8576, 0.9279, 0.0537], ["O", 0.6778, 0.5428, 0.9008], ["Si", 0.6468, 0.4119, 0.9273], ["O", 0.5162, 0.4811, 0.4566], ["O", 0.8037, 0.9262, 0.2708], ["Si", 0.8419, 0.2885, 0.4294], ["Si", 0.0962, 0.2485, 0.6617], ["O", 0.5781, 0.3608, 0.8191], ["O", 0.604, 0.6695, 0.5284], ["O", 0.539, 0.7229, 0.935], ["O", 0.7228, 0.3361, 0.3841], ["Si", 0.5875, 0.6314, 0.8494], ["Si", 0.9, 0.561, 0.7057], ["O", 0.4843, 0.5566, 0.8], ["Si", 0.4844, 0.3779, 0.1274], ["Si", 0.3919, 0.2109, 0.9652], ["O", 0.5656, 0.3542, 0.2317], ["O", 0.9273, 0.2753, 0.3266], ["O", 0.0339, 0.5929, 0.9771], ["O", 0.0768, 0.4892, 0.1603], ["O", 0.405, 0.9961, 0.6923], ["O", 0.8246, 0.8601, 0.4789], ["O", 0.9919, 0.8081, 0.9284], ["O", 0.1432, 0.3929, 0.9626], ["Si", 0.8985, 0.231, 0.1994], ["Si", 0.5298, 0.1517, 0.4461], ["O", 0.424, 0.0725, 0.4128], ["O", 0.4267, 0.2604, 0.0916], ["O", 0.3113, 0.4081, 0.4736], ["O", 0.3929, 0.4659, 0.167], ["O", 0.6147, 0.1094, 0.542], ["Si", 0.5288, 0.4485, 0.7299], ["O", 0.8785, 0.3679, 0.5311], ["Si", 0.958, 0.9345, 0.9608], ["Nd", 0.4842, 0.9396, 0.8534], ["O", 0.3414, 0.8141, 0.5789], ["Si", 0.2215, 0.3698, 0.8514], ["O", 0.1451, 0.3971, 0.3416], ["Si", 0.1337, 0.0001, 0.5759], ["O", 0.5068, 0.1463, 0.9252], ["O", 0.9941, 0.2643, 0.1156], ["O", 0.1823, 0.7508, 0.4343], ["O", 0.9927, 0.7339, 0.5409], ["Si", 0.9236, 0.8486, 0.5709], ["O", 0.5676, 0.8676, 0.295], ["O", 0.6452, 0.6953, 0.744], ["Si", 0.5124, 0.6151, 0.4424], ["O", 0.2831, 0.0557, 0.2519], ["O", 0.966, 0.2576, 0.6965], ["O", 0.5564, 0.4272, 0.0271], ["O", 0.1199, 0.1252, 0.62], ["Si", 0.0134, 0.6852, 0.8806], ["O", 0.0514, 0.5909, 0.3652], ["O", 0.3836, 0.65, 0.4567], ["Nd", 0.4925, 0.0086, 0.2047], ["O", 0.5996, 0.1629, 0.325], ["O", 0.2113, 0.0053, 0.4633], ["Si", 0.6753, 0.621, 0.6323], ["O", 0.904, 0.6419, 0.8131], ["O", 0.4743, 0.884, 0.0587], ["O", 0.7475, 0.2495, 0.666], ["Si", 0.2033, 0.334, 0.4448], ["O", 0.0104, 0.9507, 0.5511], ["O", 0.762, 0.2587, 0.186], ["Si", 0.7402, 0.1377, 0.5854], ["O", 0.7385, 0.3197, 0.9537]]}, "structure_after_r2scan": {"lattice_angstrom": [[11.366, 0.257, 0.254], [0.257, 12.38, -0.013], [0.254, -0.013, 11.936]], "sites_fractional": [["O", 0.1836, 0.9143, 0.6605], ["Nd", 0.1556, 0.0966, 0.0999], ["O", 0.3351, 0.3175, 0.893], ["O", 0.8504, 0.4433, 0.7269], ["Si", 0.8507, 0.3358, 0.6528], ["O", 0.0743, 0.9849, 0.9873], ["Si", 0.8188, 0.9941, 0.1597], ["O", 0.8419, 0.8635, 0.6986], ["Si", 0.1646, 0.5738, 0.7052], ["O", 0.6328, 0.4976, 0.6471], ["O", 0.2468, 0.6193, 0.6056], ["Si", 0.6717, 0.263, 0.2722], ["O", 0.7789, 0.0683, 0.6925], ["Si", 0.5008, 0.757, 0.065], ["O", 0.8779, 0.9959, 0.8708], ["O", 0.6263, 0.7361, 0.1246], ["Si", 0.2957, 0.7113, 0.5204], ["Si", 0.44, 0.3912, 0.5057], ["O", 0.4866, 0.2718, 0.4679], ["Si", 0.3238, 0.5842, 0.1566], ["O", 0.3386, 0.8397, 0.8126], ["O", 0.4367, 0.398, 0.6408], ["O", 0.4, 0.6893, 0.1329], ["O", 0.1511, 0.2779, 0.784], ["O", 0.2452, 0.5659, 0.0488], ["Si", 0.84, 0.8383, 0.3516], ["O", 0.3134, 0.1163, 0.9787], ["O", 0.1282, 0.312, 0.5619], ["Si", 0.053, 0.7274, 0.4271], ["O", 0.6959, 0.046, 0.114], ["O", 0.816, 0.6162, 0.6102], ["Si", 0.1137, 0.52, 0.0428], ["O", 0.5818, 0.6289, 0.3054], ["O", 0.9821, 0.8091, 0.342], ["O", 0.9203, 0.0821, 0.1779], ["O", 0.2395, 0.2185, 0.3873], ["O", 0.2342, 0.59, 0.2662], ["Si", 0.6341, 0.7413, 0.2604], ["Si", 0.2827, 0.0918, 0.3798], ["O", 0.0405, 0.538, 0.6534], ["O", 0.6602, 0.9671, 0.8418], ["Si", 0.7844, 0.9624, 0.7739], ["Si", 0.1147, 0.5246, 0.2937], ["O", 0.2291, 0.4714, 0.7654], ["Nd", 0.717, 0.1462, 0.9426], ["Si", 0.3228, 0.8879, 0.6893], ["O", 0.7689, 0.7407, 0.3018], ["O", 0.1309, 0.6652, 0.7994], ["O", 0.8305, 0.1575, 0.4911], ["O", 0.8758, 0.9071, 0.0704], ["O", 0.6692, 0.5395, 0.8958], ["Si", 0.6486, 0.4105, 0.9175], ["O", 0.5233, 0.4771, 0.4463], ["O", 0.7984, 0.9437, 0.282], ["Si", 0.8513, 0.2729, 0.4288], ["Si", 0.0912, 0.2411, 0.6713], ["O", 0.5743, 0.3677, 0.8126], ["O", 0.6096, 0.6634, 0.5174], ["O", 0.5225, 0.7155, 0.9371], ["O", 0.7278, 0.3176, 0.3786], ["Si", 0.5735, 0.6286, 0.8465], ["Si", 0.9048, 0.5603, 0.6985], ["O", 0.4692, 0.5579, 0.7952], ["Si", 0.48, 0.3757, 0.1301], ["Si", 0.3936, 0.2214, 0.9688], ["O", 0.5649, 0.3328, 0.2263], ["O", 0.9438, 0.2475, 0.3252], ["O", 0.0257, 0.6112, 0.992], ["O", 0.0636, 0.4983, 0.1709], ["O", 0.3981, 0.9955, 0.6892], ["O", 0.8095, 0.8678, 0.4828], ["O", 0.9848, 0.8052, 0.9041], ["O", 0.129, 0.4149, 0.9598], ["Si", 0.9204, 0.2146, 0.1956], ["Si", 0.5334, 0.1516, 0.4442], ["O", 0.4248, 0.0766, 0.4133], ["O", 0.4017, 0.2741, 0.0954], ["O", 0.3081, 0.4063, 0.4662], ["O", 0.403, 0.476, 0.1805], ["O", 0.6132, 0.1113, 0.5454], ["Si", 0.5237, 0.4529, 0.7239], ["O", 0.8849, 0.3606, 0.5205], ["Si", 0.961, 0.9226, 0.958], ["Nd", 0.4505, 0.9723, 0.869], ["O", 0.3599, 0.8027, 0.5864], ["Si", 0.2115, 0.3724, 0.8518], ["O", 0.1245, 0.4084, 0.3564], ["Si", 0.1263, 0.0031, 0.5807], ["O", 0.522, 0.1679, 0.9297], ["O", 0.0284, 0.2441, 0.1158], ["O", 0.1891, 0.7548, 0.442], ["O", 0.9891, 0.7513, 0.5511], ["Si", 0.9102, 0.8625, 0.5757], ["O", 0.5597, 0.8495, 0.3008], ["O", 0.6349, 0.6903, 0.7397], ["Si", 0.527, 0.6062, 0.4284], ["O", 0.2905, 0.0518, 0.2503], ["O", 0.9506, 0.2524, 0.6975], ["O", 0.5566, 0.4143, 0.0251], ["O", 0.1227, 0.1169, 0.6455], ["Si", 0.0119, 0.6801, 0.8782], ["O", 0.0382, 0.6061, 0.3788], ["O", 0.3942, 0.6543, 0.4371], ["Nd", 0.5061, 0.9947, 0.2139], ["O", 0.6122, 0.1501, 0.322], ["O", 0.2001, 0.0203, 0.4611], ["Si", 0.6739, 0.6204, 0.627], ["O", 0.9044, 0.6328, 0.8107], ["O", 0.4653, 0.8857, 0.0635], ["O", 0.7292, 0.2686, 0.6542], ["Si", 0.1969, 0.3347, 0.4435], ["O", 0.994, 0.9649, 0.5589], ["O", 0.7791, 0.2471, 0.1768], ["Si", 0.7356, 0.1481, 0.5962], ["O", 0.7514, 0.3216, 0.9349]]}, "run_times": ["r²SCAN and HSE06 on the channel's crystal in our DFT code (4 atoms): 11 s on 16 vCPUs (Intel Xeon).", "melt, quench and vibrations of the glass with PET-MAD, 6 runs (115 atoms): 2,037 to 2,309 s each on 4 vCPUs (AMD EPYC).", "r²SCAN relaxation of the glass in our DFT code, 6 runs (115 atoms): 289 to 580 s each on 16 vCPUs (Intel Xeon).", "levels of the glass in our DFT code, once with HSE06 and twice with dielectric-dependent PBE0, 6 runs (115 atoms): 316 to 948 s each on 16 vCPUs (Intel Xeon).", "melt and quench of the insulator on the channel with PET-MAD, 10 runs (295 atoms): 845 to 1,666 s each on 16 vCPUs (AMD EPYC, Intel Xeon).", "r²SCAN relaxation of the stack in our DFT code, 10 runs (385 atoms): 523 to 1,460 s each on 16 vCPUs (Intel Xeon)."]}